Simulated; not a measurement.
{"formula": "Ca3RuO6", "space_group": "R-3", "property": "lattice thermal conductivity", "of": {"temperature_K": 600}, "method": {"name": "the phonons' Boltzmann equation with three-phonon, four-phonon and isotope scattering but none by electrons or spins, and wave-like tunnelling between branches, on forces from r²SCAN", "program": "The DFT code, phono3py 4.13 and FourPhonon 1.3, with our own scripts for the force constants", "known_error": "In our test on six metals, against the lattice's part in published calculations that have the electrons' scattering, three came within 15% and three were about 2 to 4 times too high, and four carbides and nitrides that we checked for their high values were 4 to 9 times too high."}, "notes": ["The crystal is taken as perfectly ordered, and any mixing of its elements on one kind of site, as in a solid solution, would usually lower the conductivity, and greatly if their masses differ widely.", "The conductivity is a mean over directions, for the perfect lattice as it is at 0 K, whether or not that survives to this temperature.", "The force constants were fitted to the forces in 70 randomly displaced supercells, without the long-range forces of Born charges, which need a gap.", "The forces are those of the ferromagnetic state that was calculated, at 0 K. Heat that the spins carry is left out, and so is their scattering of phonons. That scattering would lower the lattice's part, above all where the spins are disordered.", "In r²SCAN the crystal has no gap, or one of under 0.1 eV. Heat that electrons carry, which is most of a good metal's, is left out, and so is their scattering of phonons. In our test, InAs, InSb and black phosphorus, whose calculated gaps are under 0.1 eV, came within 13% of their measured conductivities. Cu, TiC and θ-TaN came within 15% of the lattice's part in published calculations that have that scattering, but W was 4 times as high. Al was about 2 to 3.5 times as high as published even without it. TiN, HfN, TaC and NbC, which were checked for their high values, were 4 to 9 times as high as published lattice parts.", "The strongest bonds set the cubic forces' share, which says little of a loosely held atom.", "The carriers' medians are weighted by the heat that each mode carries, and that of the free path needn't be the product of the other two. These medians follow whichever modes still carry the heat, so more scattering can raise them.", "Branches are counted from the lowest at each wavevector.", "The phonons' mesh has 375 wavevectors, and a listed mode's share of the heat is that of all its equivalent wavevectors together. The modes nearest Γ also stand for the longer waves that the mesh misses, so their shares, and those of the lowest frequencies, depend on the mesh.", "Tunnelling between branches is in the conductivity, and is left out of the shares of the heat and of the medians.", "The grains' walls are taken to scatter every phonon. The values by axis within one grain have the bulk crystal's tunnelling.", "An element's sites are numbered in the order in which the structure lists them.", "The heat capacity and the diffusivity too are the vibrations' alone.", "The supercells' electrons are smeared by 0.2 eV, which weakens any anomaly that comes from the Fermi surface.", "Wavevectors q are in the reciprocal axes of the conventional cell.", "The remaining notes are on the crystal's structure and ground state.", "Without a U, r²SCAN can turn an insulating oxide or halide with moments into a metal.", "r²SCAN can give a metal moments that are too large, or that the real one lacks, and can choose the wrong order."], "caution": "Some of these results are doubtful; see the notes after them.", "values": {"conductivity_W_per_m_K": 3.3, "conductivity_by_axis_W_per_m_K": {"a": 3.5, "b": 3.5, "c": 2.9}, "isotopically_pure_conductivity_W_per_m_K": 3.3, "conductivity_in_100_nm_grains_W_per_m_K": 2.6, "conductivity_by_axis_within_one_100_nm_grain_W_per_m_K": {"a": 2.8, "b": 2.8, "c": 2.3}, "frequency_below_which_heat_is_carried_in_100_nm_grains_cm-1": {"50%": 71, "90%": 205}, "percent_of_heat_by_the_lowest_three_branches_in_100_nm_grains": 74, "lattice_thermal_diffusivity_mm2_per_s": 1.2, "isochoric_heat_capacity_MJ_per_m3_K": 2.85, "heat_carriers": {"median_free_path_nm": 21, "median_speed_km_per_s": 3.2, "median_lifetime_ps": 5.5, "percent_of_heat_capacity_that_carries_half_the_heat": 0.54}, "frequency_below_which_heat_is_carried_cm-1": {"50%": 67, "90%": 173}, "percent_of_heat_by_frequency_cm-1": {"0 to 50": 30, "50 to 100": 47, "100 to 150": 11, "150 to 200": 4, "200 to 250": 2, "250 to 300": 1, "over 300": 5}, "percent_of_heat_by_branch": {"1": 25, "2": 29, "3": 27, "4": 3, "5": 2, "6": 2, "7 to 60": 13}, "modes_that_carry_the_most_heat": [{"branch": 3, "at": "q = (1/5, 0, 0)", "equivalent_wavevectors": 6, "frequency_cm-1": 57, "speed_km_per_s": 6.7, "lifetime_ps": 9.2, "percent_of_heat": 7.4}, {"branch": 2, "at": "q = (1/5, 0, 0)", "equivalent_wavevectors": 6, "frequency_cm-1": 33, "speed_km_per_s": 3.9, "lifetime_ps": 22, "percent_of_heat": 5.8}, {"branch": 3, "at": "q = (0, 1/5, 1/5)", "equivalent_wavevectors": 6, "frequency_cm-1": 69, "speed_km_per_s": 6.5, "lifetime_ps": 7.2, "percent_of_heat": 4.2}, {"branch": 1, "at": "q = (1/5, 0, 0)", "equivalent_wavevectors": 6, "frequency_cm-1": 26, "speed_km_per_s": 3.1, "lifetime_ps": 23, "percent_of_heat": 4.0}, {"branch": 3, "at": "q = (1/5, 0, 1/5)", "equivalent_wavevectors": 6, "frequency_cm-1": 69, "speed_km_per_s": 6.4, "lifetime_ps": 5.7, "percent_of_heat": 3.3}, {"branch": 2, "at": "q = (1/5, 0, 1/5)", "equivalent_wavevectors": 6, "frequency_cm-1": 37, "speed_km_per_s": 3.7, "lifetime_ps": 16, "percent_of_heat": 3.1}, {"branch": 1, "at": "q = (1/5, 0, 1/5)", "equivalent_wavevectors": 6, "frequency_cm-1": 33, "speed_km_per_s": 3.2, "lifetime_ps": 16, "percent_of_heat": 2.3}, {"branch": 3, "at": "q = (0, 0, 1/5)", "equivalent_wavevectors": 2, "frequency_cm-1": 38, "speed_km_per_s": 6.1, "lifetime_ps": 14, "percent_of_heat": 2.2}], "heat_capacity_weighted_anharmonic_linewidth_percent_of_frequency": 4.1, "cubic_forces_at_classical_thermal_displacements_percent_of_harmonic": 23, "four_phonon_percent_of_heat_carrying_phonons_scattering": 7, "tunnelling_percent_of_conductivity": 18}, "structure": {"cell": {"a": 9.33, "c": 10.862}, "sites": [["Ca", "18f", 0.0423, 0.2693, 0.2023], ["Ru", "3a", 0, 0, 0], ["Ru", "3b", 0, 0, 0.5], ["O", "18f", 0.0265, 0.1843, 0.4032], ["O", "18f", 0.027, 0.1791, 0.8964]], "relaxed_in": "r²SCAN", "starting_structure": "a calculated one from the Open Quantum Materials Database"}, "ground_state": {"method": "r²SCAN", "program": "dft", "energy_above_hull_meV_per_atom": 10, "magnetic_order": "ferromagnetic"}, "notes_on_the_results": {"notes": ["The conductivity would be 7% higher without four-phonon scattering, and unchanged in the relaxation-time approximation.", "Our own correction for the longest sound waves, which phono3py's mesh samples poorly, gives 14% of the conductivity.", "Tunnelling isn't calculated again for the mean values without four-phonon scattering, with one isotope of each element and in grains, but is held at 0.60 W/(m K).", "By the fitted force constants, the lowest optical mode at Γ is 117 cm⁻¹, with 45% of its kinetic energy on Ru (25% on Ru1 and 20% on Ru2), 31% on Ca and 23% on O (14% on O2); and the lowest mode of the waves that double the cell, at q = (1/2, 0, 1/2), is 75 cm⁻¹, with 40% of its kinetic energy on Ca, 34% on Ru (34% on Ru2) and 26% on O (22% on O1).", "At 600 K its phonons are strongly damped. Heat then also shifts their frequencies, which is left out, and can change the value by a third or more.", "A separate calculation of its harmonic spectrum, by frozen waves, found no imaginary mode at its own wavevectors.", "The remaining notes are on the crystal's structure and ground state.", "The Ru ions lie on a symmetry axis and, by a rough count from the net moment, may have their d level partly filled. Uniform strains that split it led to no clearly lower state, but no run started from a Jahn–Teller distortion that alternates from ion to ion. So r²SCAN could have missed a gap that needs such a distortion, or an order of the orbitals or charges.", "The ground state leaves out spin–orbit coupling, which is strong on Ru, and can change or remove the moments, and with them the order and any gap."]}, "run_times": {"this_property": ["Drawing of randomly displaced supercells: 3 s on 4 vCPUs (AMD EPYC).", "r²SCAN single point, 74 runs (spin-polarised): from 62 s (60 atoms, 24 k-points) to 6.0 min (100 atoms, 36 k-points) on 16 vCPUs, summing to 3.1 h.", "phono3py and FourPhonon, phonon Boltzmann transport with three-phonon scattering and randomly sampled four-phonon processes, after a fit of force constants to given forces (20 atoms, 375 three-phonon q-points): 4.2 min on 16 vCPUs (AMD EPYC).", "Together these used 50 vCPU-hours."]}}